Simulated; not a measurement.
{"formula": "Mg2Rh2B", "space_group": "Cmmm", "property": "relaxed structure and formation energy", "method": {"name": "r²SCAN", "program": "dft", "known_error": "On alloys and other crystals with few anions or none in our tests, it missed measured formation enthalpies by 0.05 eV per atom and volumes by 1.5% on average. Its competing phases and elements may have used any of our builds. Put on one zero, their energies agreed within 0.13 meV per atom in nine of ten, but about one magnetic run in fifty ended in another state."}, "notes": ["A learned potential took the relaxation's first steps, and DFT finished it. No distortion of lower symmetry was looked for, except any that an order of spins or orbitals brings, so the crystal may be unstable against one.", "The hull is built from a list of measured and predicted phases of these elements, in the same method. Most of those were relaxed by a learned potential and then loosely by DFT, which in a few left the potential's cell as it was.", "In our tests the cohesive energies of 22 transition metals missed by 0.4 eV per atom on average, and a compound carries its elements' errors in proportion.", "The states at the Fermi level are averaged over about 0.1 eV.", "The formation energy is relative to hcp Mg, fcc Rh and α-rhombohedral B.", "Our list of phases has no other structure of this formula, so none was compared."], "caution": "Some of these results are doubtful; see the notes after them.", "structure": {"cell": {"a": 5.803, "b": 8.219, "c": 2.986}, "sites": [["Mg", "4i", 0, 0.2905, 0], ["Rh", "4h", 0.2385, 0, 0.5], ["B", "2a", 0, 0, 0]], "relaxed_in": "r²SCAN", "before_relaxation": {"source": "a calculated one from the Open Quantum Materials Database", "space_group": "Pbam", "cell": {"a": 5.822, "b": 8.271, "c": 3.006}, "sites": [["Mg", "4g", 0.0198, 0.289, 0], ["Rh", "4h", 0.2404, 0.0082, 0.5], ["B", "2a", 0, 0, 0]]}}, "values": {"formation_energy_eV_per_atom": -0.554, "energy_above_hull_meV_per_atom": 0, "cohesive_energy_eV_per_atom": 4.65, "band_gap_eV": 0.0, "states_at_fermi_level_per_eV_per_atom": 0.19, "unenhanced_sommerfeld_coefficient_mJ_per_K2_per_mol_of_atoms": 0.45, "density_g_per_cm3": 6.18, "volume_Å3_per_atom": 14.24, "magnetic_order": "none", "dimensions_of_bonding": 3, "is_polar": false, "nearest_neighbours_Å": {"Rh–B": 2.04, "Mg–B": 2.39}, "neighbours": {"Mg": "1 B at 2.39 Å, 4 Rh at 2.74 Å and 4 Mg (2 at 2.98 and 2 at 2.99 Å)", "Rh": "2 B at 2.04 Å (94° apart), 4 Mg at 2.74 Å and 4 Rh (1 at 2.77, 2 at 2.99 and 1 at 3.03 Å)", "B": "4 Rh at 2.04 Å and 2 Mg at 2.39 Å [BRh₄Mg₂ octahedron, angles 86 to 94°]"}, "lowest_mixture_of_other_formulas": [{"formula": "Mg5Rh8B4", "space_group": "Cmmm", "share_of_atoms": 0.544, "formation_energy_eV_per_atom": -0.604, "structure_is_by_analogy": true}, {"formula": "Mg8Rh4B", "space_group": "Fd-3m", "share_of_atoms": 0.312, "formation_energy_eV_per_atom": -0.444, "structure_is_from": "the Materials Project"}, {"formula": "MgRhB", "space_group": "P6_222", "share_of_atoms": 0.144, "formation_energy_eV_per_atom": -0.504, "structure_is_from": "OQMD"}], "energy_above_that_mixture_meV_per_atom": -14}, "notes_on_the_results": {"notes": ["In a separate calculation of its elastic constants at 0 K, a strain lowered the structure's energy, so it came out mechanically unstable. These values are for it undistorted.", "The crystal's relaxation began in space group Pbam with 10 atoms in the primitive cell, and ended within 0.03 Å of the higher symmetry of space group Cmmm.", "No lower state came from starting with parallel spins."]}, "run_times": {"relaxation_and_ground_state": ["The learned potential PET-MAD, first guess at the structure, which DFT may not use (10 atoms): 13 s on 4 vCPUs (AMD EPYC).", "r²SCAN single point, 10 runs: from 7 s (5 atoms, 432 k-points, light settings) to 22 s (10 atoms, 630 k-points) on 4 vCPUs (AMD EPYC), summing to 2.1 min.", "r²SCAN relaxation, 3 runs: from 8 s (5 atoms, 1,300 k-points, 4 steps) to 15 s (10 atoms, 630 k-points, 5 steps) on 16 vCPUs (AMD EPYC), summing to 34 s.", "r²SCAN relaxation (5 atoms, 540 k-points, 5 steps): 13 s on 4 vCPUs (AMD EPYC).", "r²SCAN single point with band energies (5 atoms, 600 k-points, bands at 478 k-points): 18 s on 4 vCPUs (AMD EPYC).", "Together these used 21 vCPU-minutes."]}}